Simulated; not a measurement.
{"series": "the reactions of one O vacancy (at O107, a vacancy of O) in a stack of Al₂O₃ on Ga-terminated GaAs(001), by the reagent", "what_changes": "the reagent", "about": "These values are gathered from the members' own records, and the series may have further members that aren't given here. A pair of members is compared in the methods that have both. The methods disagree on it if two put it in opposite orders, each by more than any stated margin, and it's otherwise too close to tell if one is within that margin. Signs are counted likewise. A percentage is null where the mean size is within the margin. Agreement between methods doesn't show that they're right.", "quantities": [{"quantity": "the barrier from the start, in eV", "methods_and_checks": [{"for": ["H that leaves"], "about": "Plane-wave PAW DFT, with waves that fade out about a cutoff of 510 eV and end at 561, the one k-point (¼, ¼, ¼) and 0.01 eV of Gaussian smearing. A learned potential proposed each route, and r²SCAN and HSE06 each relaxed its ends and its elastic band, unless a member's note says otherwise. The other hybrids are single points on HSE06's path, and the other functionals on r²SCAN's. Each member has its own lowest route, so the partner atoms can differ, as well as what the series changes. A route has a start and an end. Each is this route's own local minimum, with the reactants or the products side by side, and their lowest form can lie well under it. Against 10 measured activation energies of H₂'s reaction with dangling bonds and of the H's loss, with zero-point terms, HSE06 was 0.35 eV off on average (16% of their size). That missed our marks, but beat predicting no change between like cases. The others' mean misses were: HISS 0.36 eV (17%), r²SCAN 0.39 eV (18%). At the Si and Ge of a channel, its barriers counted from H₂ in the gas were on average 0.33 eV too low (21%), and its energies to free an H atom 0.48 eV too high (18%). Some of the measured barriers count from H₂ dissolved in the oxide, which could move that first error by 0.1 eV (6%) either way. Those are all in Si, SiGe, SiC or SiO₂, and no other material's, passivant's or step's energy was checked."}, {"for": ["H₂"], "about": "Plane-wave PAW DFT, with waves that fade out about a cutoff of 510 eV and end at 561, the one k-point (¼, ¼, ¼) and 0.01 eV of Gaussian smearing. A learned potential proposed each route, and r²SCAN and HSE06 each relaxed its ends and its elastic band, unless a member's note says otherwise. The other hybrids are single points on HSE06's path, and the other functionals on r²SCAN's. Each member has its own lowest route, so the partner atoms can differ, as well as what the series changes. A route has a start and an end. Each is this route's own local minimum, with the reactants or the products side by side, and their lowest form can lie well under it. A site alone was relaxed once from the clean stack's structure, with no search for lower forms. Against 10 measured activation energies of H₂'s reaction with dangling bonds and of the H's loss, with zero-point terms, HSE06 was 0.35 eV off on average (16% of their size). That missed our marks, but beat predicting no change between like cases. The others' mean misses were: HISS 0.36 eV (17%), r²SCAN 0.39 eV (18%). At the Si and Ge of a channel, its barriers counted from H₂ in the gas were on average 0.33 eV too low (21%), and its energies to free an H atom 0.48 eV too high (18%). Some of the measured barriers count from H₂ dissolved in the oxide, which could move that first error by 0.1 eV (6%) either way. Those are all in Si, SiGe, SiC or SiO₂, and no other material's, passivant's or step's energy was checked."}], "members": [{"member": "H that leaves", "note": "The step is H in the O vacancy → the vacancy + H on a nearby anion, in a cell of charge +1. In r²SCAN another route's end, with the products placed otherwise, lies 0.86 eV under this one's, so the barrier from there is that much higher.", "HSE06": 1.44, "HISS": 1.64, "r²SCAN": 1.42}, {"member": "H₂", "note": "The step is the O vacancy + H₂ → 2 H on its cations. The two paths differ in whether Ga99–H258 and Ga99–H259 change, so some of the functionals' spread may come from that.", "HSE06": 0.3, "HISS": 0.22, "r²SCAN": 0.27, "r²SCAN+rVV10": 0.29, "RPBE": 0.43}], "agreement": {"margin": 0.05, "all methods": {"on_each_member's_sign": {"agree": 2, "disagree": 0}, "on_each_pair's_order": {"agree": 1, "disagree": 0}}, "HISS against HSE06": {"on_each_member's_sign": {"agree": 2, "disagree": 0}, "on_each_pair's_order": {"agree": 1, "disagree": 0}, "mean_difference": 0.06, "mean_absolute_difference_as_percent_of_the_mean_size": 16.1, "mean_absolute_difference_in_changes_between_members_as_percent_of_their_mean_size": 24.6}, "r²SCAN against HSE06": {"on_each_member's_sign": {"agree": 2, "disagree": 0}, "on_each_pair's_order": {"agree": 1, "disagree": 0}, "mean_difference": -0.025, "mean_absolute_difference_as_percent_of_the_mean_size": 2.9, "mean_absolute_difference_in_changes_between_members_as_percent_of_their_mean_size": 0.9}}}, {"quantity": "the reverse barrier, in eV", "methods_and_checks": [{"for": ["H that leaves"], "about": "Plane-wave PAW DFT, with waves that fade out about a cutoff of 510 eV and end at 561, the one k-point (¼, ¼, ¼) and 0.01 eV of Gaussian smearing. A learned potential proposed each route, and r²SCAN and HSE06 each relaxed its ends and its elastic band, unless a member's note says otherwise. The other hybrids are single points on HSE06's path, and the other functionals on r²SCAN's. Each member has its own lowest route, so the partner atoms can differ, as well as what the series changes. A route has a start and an end. Each is this route's own local minimum, with the reactants or the products side by side, and their lowest form can lie well under it. Against 10 measured activation energies of H₂'s reaction with dangling bonds and of the H's loss, with zero-point terms, HSE06 was 0.35 eV off on average (16% of their size). That missed our marks, but beat predicting no change between like cases. The others' mean misses were: HISS 0.36 eV (17%), r²SCAN 0.39 eV (18%). At the Si and Ge of a channel, its barriers counted from H₂ in the gas were on average 0.33 eV too low (21%), and its energies to free an H atom 0.48 eV too high (18%). Some of the measured barriers count from H₂ dissolved in the oxide, which could move that first error by 0.1 eV (6%) either way. Those are all in Si, SiGe, SiC or SiO₂, and no other material's, passivant's or step's energy was checked."}, {"for": ["H₂"], "about": "Plane-wave PAW DFT, with waves that fade out about a cutoff of 510 eV and end at 561, the one k-point (¼, ¼, ¼) and 0.01 eV of Gaussian smearing. A learned potential proposed each route, and r²SCAN and HSE06 each relaxed its ends and its elastic band, unless a member's note says otherwise. The other hybrids are single points on HSE06's path, and the other functionals on r²SCAN's. Each member has its own lowest route, so the partner atoms can differ, as well as what the series changes. A route has a start and an end. Each is this route's own local minimum, with the reactants or the products side by side, and their lowest form can lie well under it. A site alone was relaxed once from the clean stack's structure, with no search for lower forms. Against 10 measured activation energies of H₂'s reaction with dangling bonds and of the H's loss, with zero-point terms, HSE06 was 0.35 eV off on average (16% of their size). That missed our marks, but beat predicting no change between like cases. The others' mean misses were: HISS 0.36 eV (17%), r²SCAN 0.39 eV (18%). At the Si and Ge of a channel, its barriers counted from H₂ in the gas were on average 0.33 eV too low (21%), and its energies to free an H atom 0.48 eV too high (18%). Some of the measured barriers count from H₂ dissolved in the oxide, which could move that first error by 0.1 eV (6%) either way. Those are all in Si, SiGe, SiC or SiO₂, and no other material's, passivant's or step's energy was checked."}], "members": [{"member": "H that leaves", "note": "The step is H in the O vacancy → the vacancy + H on a nearby anion, in a cell of charge +1. In r²SCAN another route's end, with the products placed otherwise, lies 0.86 eV under this one's, so the barrier from there is that much higher.", "HSE06": 0.51, "HISS": 0.57, "r²SCAN": 0.4}, {"member": "H₂", "note": "The step is the O vacancy + H₂ → 2 H on its cations. The two paths differ in whether Ga99–H258 and Ga99–H259 change, so some of the functionals' spread may come from that.", "HSE06": 1.4, "HISS": 1.58, "r²SCAN": 1.38, "r²SCAN+rVV10": 1.36, "RPBE": 1.23}], "agreement": {"margin": 0.05, "all methods": {"on_each_member's_sign": {"agree": 2, "disagree": 0}, "on_each_pair's_order": {"agree": 1, "disagree": 0}}, "HISS against HSE06": {"on_each_member's_sign": {"agree": 2, "disagree": 0}, "on_each_pair's_order": {"agree": 1, "disagree": 0}, "mean_difference": 0.12, "mean_absolute_difference_as_percent_of_the_mean_size": 12.6, "mean_absolute_difference_in_changes_between_members_as_percent_of_their_mean_size": 13.5}, "r²SCAN against HSE06": {"on_each_member's_sign": {"agree": 2, "disagree": 0}, "on_each_pair's_order": {"agree": 1, "disagree": 0}, "mean_difference": -0.065, "mean_absolute_difference_as_percent_of_the_mean_size": 6.8, "mean_absolute_difference_in_changes_between_members_as_percent_of_their_mean_size": 10.1}}}, {"quantity": "the reaction energy, in eV", "methods_and_checks": [{"for": ["H that leaves"], "about": "Plane-wave PAW DFT, with waves that fade out about a cutoff of 510 eV and end at 561, the one k-point (¼, ¼, ¼) and 0.01 eV of Gaussian smearing. A learned potential proposed each route, and r²SCAN and HSE06 each relaxed its ends and its elastic band, unless a member's note says otherwise. The other hybrids are single points on HSE06's path, and the other functionals on r²SCAN's. Each member has its own lowest route, so the partner atoms can differ, as well as what the series changes. A route has a start and an end. Each is this route's own local minimum, with the reactants or the products side by side, and their lowest form can lie well under it. Against 10 measured activation energies of H₂'s reaction with dangling bonds and of the H's loss, with zero-point terms, HSE06 was 0.35 eV off on average (16% of their size). That missed our marks, but beat predicting no change between like cases. The others' mean misses were: HISS 0.36 eV (17%), r²SCAN 0.39 eV (18%). At the Si and Ge of a channel, its barriers counted from H₂ in the gas were on average 0.33 eV too low (21%), and its energies to free an H atom 0.48 eV too high (18%). Some of the measured barriers count from H₂ dissolved in the oxide, which could move that first error by 0.1 eV (6%) either way. Those are all in Si, SiGe, SiC or SiO₂, and no other material's, passivant's or step's energy was checked."}, {"for": ["H₂"], "about": "Plane-wave PAW DFT, with waves that fade out about a cutoff of 510 eV and end at 561, the one k-point (¼, ¼, ¼) and 0.01 eV of Gaussian smearing. A learned potential proposed each route, and r²SCAN and HSE06 each relaxed its ends and its elastic band, unless a member's note says otherwise. The other hybrids are single points on HSE06's path, and the other functionals on r²SCAN's. Each member has its own lowest route, so the partner atoms can differ, as well as what the series changes. A route has a start and an end. Each is this route's own local minimum, with the reactants or the products side by side, and their lowest form can lie well under it. A site alone was relaxed once from the clean stack's structure, with no search for lower forms. Against 10 measured activation energies of H₂'s reaction with dangling bonds and of the H's loss, with zero-point terms, HSE06 was 0.35 eV off on average (16% of their size). That missed our marks, but beat predicting no change between like cases. The others' mean misses were: HISS 0.36 eV (17%), r²SCAN 0.39 eV (18%). At the Si and Ge of a channel, its barriers counted from H₂ in the gas were on average 0.33 eV too low (21%), and its energies to free an H atom 0.48 eV too high (18%). Some of the measured barriers count from H₂ dissolved in the oxide, which could move that first error by 0.1 eV (6%) either way. Those are all in Si, SiGe, SiC or SiO₂, and no other material's, passivant's or step's energy was checked."}], "members": [{"member": "H that leaves", "note": "The step is H in the O vacancy → the vacancy + H on a nearby anion, in a cell of charge +1. In r²SCAN another route's end, with the products placed otherwise, lies 0.86 eV under this one's, so the barrier from there is that much higher.", "HSE06": 0.93, "HISS": 1.07, "r²SCAN": 1.02}, {"member": "H₂", "note": "The step is the O vacancy + H₂ → 2 H on its cations. The two paths differ in whether Ga99–H258 and Ga99–H259 change, so some of the functionals' spread may come from that.", "HSE06": -1.1, "HISS": -1.35, "r²SCAN": -1.12, "r²SCAN+rVV10": -1.07, "RPBE": -0.8}], "agreement": {"margin": 0.05, "all methods": {"on_each_member's_sign": {"agree": 2, "disagree": 0}, "on_each_pair's_order": {"agree": 1, "disagree": 0}}, "HISS against HSE06": {"on_each_member's_sign": {"agree": 2, "disagree": 0}, "on_each_pair's_order": {"agree": 1, "disagree": 0}, "mean_difference": -0.055, "mean_absolute_difference_as_percent_of_the_mean_size": 19.2, "mean_absolute_difference_in_changes_between_members_as_percent_of_their_mean_size": 19.2}, "r²SCAN against HSE06": {"on_each_member's_sign": {"agree": 2, "disagree": 0}, "on_each_pair's_order": {"agree": 1, "disagree": 0}, "mean_difference": 0.035, "mean_absolute_difference_as_percent_of_the_mean_size": 5.4, "mean_absolute_difference_in_changes_between_members_as_percent_of_their_mean_size": 5.4}}}]}